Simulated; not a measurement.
{"formula": "CsKSrI4", "space_group": "I4mm", "property": "refractive index and optical absorption", "method": {"name": "r²SCAN+rVV10 by independent particles, moved to HSE06's gap, without excitons, local fields, phonons or spin–orbit coupling", "program": "dft", "known_error": "In our tests on 54 crystals with direct gaps over 1.2 eV, it missed the refractive index measured below the gap by 3% on average, while Abbe numbers were about a quarter too high, and absorption near the edge was often only half the measured."}, "notes": ["If p, d or f levels of I form a band edge, spin–orbit coupling mixes them, which can shrink the spread between polarisations.", "The onsets rest on HSE06's gap, which is too narrow in such halides, and leave out excitons, which lower a real edge and so take back part of that error. In our tests on five, that gap lay from 1.5 eV under the measured edge of absorption to 0.3 above it.", "The remaining notes are on the crystal's structure and ground state.", "The gap of a halide in r²SCAN+rVV10 is typically 25 to 35% too narrow, by our tests.", "With spin–orbit coupling a gap in r²SCAN+rVV10 is usually too narrow, so it needn't be nearer the real one than the gap without."], "caution": "Some of these results are doubtful; see the notes after them.", "values": {"refractive_index_at_long_wavelengths": 1.74, "electronic_permittivity": 3.03, "refractive_index_at_589_nm": 1.78, "refractive_index_at_589_nm_by_polarisation": {"across c": 1.78, "along c": 1.79}, "birefringence_at_long_wavelengths": 0.012, "birefringence_at_589_nm": 0.013, "abbe_number": 24, "onset_of_direct_absorption_at_1_per_μm_eV": 4.66, "onset_above_band_gap_eV": 0.19, "onset_of_direct_absorption_at_10_per_μm_eV": 5.38, "direct_absorption_at_589_nm_per_μm": 0, "efficiency_of_an_ideal_solar_cell_0.5_μm_thick_by_direct_absorption_percent": 0.0}, "structure": {"cell": {"a": 6.287, "c": 18.553}, "sites": [["Cs", "2a", 0, 0, 0], ["K", "2a", 0, 0, 0.2712], ["Sr", "2a", 0, 0, 0.6316], ["I", "2a", 0, 0, 0.4581], ["I", "2a", 0, 0, 0.8043], ["I", "4b", 0, 0.5, 0.1407]], "relaxed_in": "r²SCAN+rVV10", "starting_structure": "a calculated one from the Alexandria database"}, "ground_state": {"method": "r²SCAN+rVV10", "program": "dft", "energy_above_hull_meV_per_atom": 100, "magnetic_order": "none"}, "notes_on_the_results": {"notes": ["Every transition is moved up by 0.44 eV, which makes the least direct gap 4.61 eV, as in HSE06. The band gap in HSE06 is 4.47 eV, and without phonons nothing is absorbed between the two.", "The transition across r²SCAN+rVV10's least direct gap, at Γ, is allowed: its Kane energy 2|p|²/m is 2.82 eV, as a mean over polarisations (4.2 across c and 0.00 along c). That is summed over the 2 transitions within about 0.03 eV of the lowest. Another strong transition lies only 0.14 eV higher, and isn't counted.", "Some polarisation reaches 1 per μm at 4.63 eV, and at 4.76 eV all of them do, a spread of 0.13 eV. By axis, it is first reached at 4.63 eV across c and 4.76 eV along c.", "Up to 12 eV, the mean ε₂, smoothed by 0.1 eV, has a peak of 5.2 at 8.3 eV.", "Spin–orbit coupling, which is left out, narrows the least direct gap by 0.31 eV, and may move the onsets by as much."]}, "run_times": {"this_property": ["HSE06 single point with band energies (7 atoms, 3×3×3 k-mesh, bands at 5 k-points): 10 s on 16 vCPUs (AMD EPYC).", "r²SCAN+rVV10 single point with independent-particle optics (7 atoms, 75 k-points, 113 bands, k·p interpolation between the k-points): 66 s on 4 vCPUs (Intel Xeon).", "r²SCAN+rVV10 single point with independent-particle optics (7 atoms, 75 k-points, 1 k-point for the optics, 31 empty bands): 50 s on 4 vCPUs (Intel Xeon).", "Together these used 10 vCPU-minutes."]}}